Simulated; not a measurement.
{"formula": "Ni2Cu8Zn", "space_group": "C2/m", "property": "relaxed structure and formation energy", "method": {"name": "r²SCAN", "program": "dft", "known_error": "On alloys and other crystals with few anions or none in our tests, it missed measured formation enthalpies by 0.05 eV per atom and volumes by 1.5% on average. Its competing phases and elements may have used any of our builds. Put on one zero, their energies agreed within 0.13 meV per atom in nine of ten, but about one magnetic run in fifty ended in another state."}, "notes": ["A learned potential took the relaxation's first steps, and DFT finished it. No distortion of lower symmetry was looked for, except any that an order of spins or orbitals brings, so the crystal may be unstable against one.", "The hull is built from a list of measured and predicted phases of these elements, in the same method. Most of those were relaxed by a learned potential and then loosely by DFT, which in a few left the potential's cell as it was.", "In our tests the cohesive energies of 22 transition metals missed by 0.4 eV per atom on average, and a compound carries its elements' errors in proportion.", "The states at the Fermi level are averaged over about 0.1 eV.", "A label such as Cu1 counts that element's sites, in the structure's order.", "The formation energy is relative to ferromagnetic fcc Ni, fcc Cu and hcp Zn.", "Our list of phases has no other structure of this formula, so none was compared."], "structure": {"cell": {"a": 12.867, "b": 3.564, "c": 5.654, "beta": 105.55}, "sites": [["Ni", "4i", 0.364, 0, 0.8178], ["Cu", "4i", 0.0922, 0, 0.4549], ["Cu", "4i", 0.1837, 0, 0.9107], ["Cu", "4i", 0.2718, 0, 0.3638], ["Cu", "4i", 0.4536, 0, 0.2744], ["Zn", "2a", 0, 0, 0]], "relaxed_in": "r²SCAN", "before_relaxation": {"source": "a calculated one from the Alexandria database", "space_group": "C2/m", "cell": {"a": 13.087, "b": 3.575, "c": 5.777, "beta": 105.51}, "sites": [["Ni", "4i", 0.364, 0, 0.8188], ["Cu", "4i", 0.0924, 0, 0.4548], ["Cu", "4i", 0.1837, 0, 0.9109], ["Cu", "4i", 0.2718, 0, 0.364], ["Cu", "4i", 0.4537, 0, 0.2748], ["Zn", "2a", 0, 0, 0]]}}, "values": {"formation_energy_eV_per_atom": -0.022, "energy_above_hull_meV_per_atom": 24, "cohesive_energy_eV_per_atom": 3.83, "band_gap_eV": 0.0, "states_at_fermi_level_per_eV_per_atom": 0.39, "unenhanced_sommerfeld_coefficient_mJ_per_K2_per_mol_of_atoms": 0.92, "density_g_per_cm3": 9.19, "volume_Å3_per_atom": 11.35, "magnetic_order": "none", "dimensions_of_bonding": 3, "is_polar": false, "nearest_neighbours_Å": {"Cu–Cu": 2.49, "Ni–Cu": 2.51, "Ni–Zn": 2.52}, "neighbours": {"Ni": "10 Cu at 2.51 to 2.54 Å and 2 Zn at 2.52 Å [cuboctahedron]", "Cu1": "9 Cu at 2.50 to 2.56 Å, 2 Ni at 2.52 Å and 1 Zn at 2.53 Å [cuboctahedron]", "Cu2": "8 Cu (2 at 2.49, 1 at 2.51 and 5 at 2.53 Å), 3 Ni (1 at 2.51 and 2 at 2.53 Å) and 1 Zn at 2.55 Å [cuboctahedron]", "Cu3": "9 Cu at 2.50 to 2.53 Å and 3 Ni (2 at 2.51 and 1 at 2.52 Å) [cuboctahedron]", "Cu4": "8 Cu (1 at 2.51, 3 at 2.52 and 4 at 2.53 Å), 2 Ni at 2.53 and 2.54 Å and 2 Zn at 2.54 Å [cuboctahedron]", "Zn": "4 Ni at 2.52 Å and 8 Cu (2 at 2.53, 4 at 2.54 and 2 at 2.55 Å) [cuboctahedron]"}, "shortest_distances_of_other_pairs_Å": {"Ni–Ni": 3.55, "Zn–Zn": 3.56}, "lowest_mixture_of_other_formulas": [{"formula": "Cu", "share_of_atoms": 0.727}, {"formula": "NiZn", "space_group": "P4/mmm", "share_of_atoms": 0.182, "formation_energy_eV_per_atom": -0.254, "structure_is_from": "the Materials Project"}, {"formula": "Ni", "share_of_atoms": 0.091}], "energy_above_that_mixture_meV_per_atom": 24}, "notes_on_the_results": {"notes": ["The relaxed crystal is itself among the listed phases, one from Alexandria.", "No lower state came from starting with parallel or opposed spins."]}, "run_times": {"relaxation_and_ground_state": ["The learned potential PET-OMat, first guess at the structure, which DFT may not use (11 atoms): 7 s on 4 vCPUs (AMD EPYC).", "r²SCAN single point, 5 runs (11 atoms): from 20 s (336 k-points, light settings) to 32 s (80 k-points, spin-polarised) on 4 vCPUs (Intel Xeon), summing to 2.3 min.", "r²SCAN single point, 9 runs: from 9 s (11 atoms, 280 k-points, spin-polarised, light settings) to 38 s (22 atoms, 168 k-points, spin-polarised, light settings) on 16 vCPUs, summing to 3.3 min.", "r²SCAN relaxation, 2 runs (11 atoms): 8 s (336 k-points, 6 steps) and 21 s (800 k-points, 5 steps) on 16 vCPUs (AMD EPYC).", "r²SCAN single point with band energies (11 atoms, 392 k-points, bands at 482 k-points): 17 s on 16 vCPUs (AMD EPYC).", "Together these used 75 vCPU-minutes."]}}